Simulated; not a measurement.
{"formula": "LiLa2RuO6", "space_group": "P2_1/c", "property": "electric field gradients and quadrupole couplings", "method": {"name": "r²SCAN", "program": "dft", "known_error": "In our tests on 74 crystals, none a known magnet or with a U, 83 quadrupole couplings lay typically 10% from the measured ones, but small ones can be far off, and in four salts with nearly degenerate d orbitals Fe's Mössbauer splittings were mostly 1.6 to 3 times too large."}, "notes": ["The gradients are for atoms at rest. Vzz is the tensor's principal value of largest size. A coupling is the size of eQVzz/h, for the isotope's tabulated quadrupole moment Q (Stone, IAEA, INDC(NDS)-0833, 2021). A site's number counts its element's sites in the structure's order.", "The gradients are those of the magnetic state, whose order, uneven filling of the orbitals or slight distortion can give a site a gradient or an asymmetry that the structure's symmetry forbids. Where it makes a site's atoms differ, the largest is given. An NQR line leaves out the hyperfine field of that order, which would split it.", "The remaining notes are on the crystal's structure and ground state.", "r²SCAN can choose the wrong magnetic order, or give one to a crystal that really has none."], "caution": "The crystal's structure or ground state is in some doubt; see the notes after the results.", "values": {"sites": {"Li": {"Vzz_1e21_V_per_m2": -0.042, "asymmetry": 0.55, "isotope": "7Li", "quadrupole_coupling_size_MHz": 0.041, "highest_NQR_line_MHz": 0.022}, "La": {"Vzz_1e21_V_per_m2": -10.2, "asymmetry": 0.55, "Vzz_axis": "at 51° to its shortest bond (to O)", "isotope": "139La", "quadrupole_coupling_size_MHz": 50.8, "highest_NQR_line_MHz": 10.5}, "Ru": {"Vzz_1e21_V_per_m2": -0.79, "asymmetry": 0.48, "isotope": "101Ru", "quadrupole_coupling_size_MHz": 8.79, "highest_NQR_line_MHz": 2.53}, "O1": {"Vzz_1e21_V_per_m2": 4.82, "asymmetry": 0.45, "isotope": "17O", "quadrupole_coupling_size_MHz": 2.99, "highest_NQR_line_MHz": 0.864}, "O2": {"Vzz_1e21_V_per_m2": 5.24, "asymmetry": 0.49, "isotope": "17O", "quadrupole_coupling_size_MHz": 3.24, "highest_NQR_line_MHz": 0.933}, "O3": {"Vzz_1e21_V_per_m2": 5.06, "asymmetry": 0.23, "isotope": "17O", "quadrupole_coupling_size_MHz": 3.13, "highest_NQR_line_MHz": 0.929}}}, "structure": {"cell": {"a": 5.548, "b": 5.648, "c": 9.599, "beta": 125.25}, "sites": [["Li", "2a", 0, 0, 0], ["La", "4e", 0.2404, 0.047, 0.7489], ["Ru", "2d", 0.5, 0, 0.5], ["O", "4e", 0.1769, 0.1981, 0.4589], ["O", "4e", 0.2604, 0.7184, 0.4565], ["O", "4e", 0.338, 0.0195, 0.2582]], "relaxed_in": "r²SCAN", "starting_structure": "a measured one from the Crystallography Open Database"}, "ground_state": {"method": "r²SCAN", "program": "dft", "energy_above_hull_meV_per_atom": 0, "magnetic_order": "antiferromagnetic"}, "notes_on_the_results": {"notes": ["The remaining notes are on the crystal's structure and ground state.", "Without a U, the gap in r²SCAN of a compound with moments on an open d shell can be several times too narrow.", "The ground state leaves out spin–orbit coupling, which is strong on Ru, and can change or remove the moments, and with them the order and any gap."]}, "run_times": {"this_property": ["r²SCAN single point with electric field gradients (40 atoms, 96 k-points, spin-polarised): 52 s on 16 vCPUs (AMD EPYC)."]}}